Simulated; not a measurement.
{"formula": "BaLaCuTeS2", "space_group": "Cmcm", "property": "Seebeck coefficient against doping and temperature", "of": {"carriers": "electrons"}, "method": {"name": "Boltzmann equation at a constant relaxation time, on r²SCAN's bands with spin–orbit coupling and without rVV10", "program": "The DFT code and BoltzTraP2 26.3.1", "known_error": "In our only tests with gaps over 1 eV in r²SCAN, on three oxides and TiCoSb, whose gaps reach 2.2 eV, it fell short of all 14 measured coefficients, typically by a third. Our checks add no k-points between the lines that a note describes, so a value can occasionally be off by several times what they show, above all where many bands cross near an edge, as in a supercell."}, "notes": ["Each mass is that of one parabolic band with as many electrons and the same conductivity or Seebeck coefficient.", "The values without an axis are for grains of all orientations side by side.", "While one sign of carrier conducts, the coefficient depends on how the relaxation time changes with energy, and not on its length. The second set of values has scattering in proportion to the density of states, which in doped crystals missed measurements by more, nearly always falling short, and sometimes had the wrong sign.", "The highest power factor is sought among the dopings of 10¹⁷ to 10²¹ per cm³ that give the coefficient the carriers' own sign, and leave the Fermi level within 0.5 eV of the gap.", "Doping only moves the Fermi level in the static crystal's bands, which is crude at 10²¹ per cm³. Phonon drag and polarons are left out, and whether the crystal can be so doped or so heated isn't calculated.", "The remaining notes are on the crystal's structure and ground state.", "r²SCAN+rVV10 puts Cu's and Ag's filled d levels too high, so such a compound's gap is typically 0.6 to 1.1 eV too narrow, and can close."], "structure": {"cell": {"a": 4.226, "b": 14.329, "c": 11.583}, "sites": [["Ba", "4c", 0, 0.2204, 0.25], ["La", "4a", 0, 0, 0], ["Cu", "4c", 0, 0.5228, 0.25], ["Te", "4c", 0, 0.9098, 0.25], ["S", "8f", 0, 0.3813, 0.587]], "relaxed_in": "r²SCAN+rVV10", "starting_structure": "a calculated one from the Open Quantum Materials Database"}, "values": {"net_doping_per_cm3": [1e+18, 1e+19, 1e+20, 1e+21], "seebeck_coefficient_microvolt_per_K": {"300 K": [-474, -278, -106, -24], "600 K": [-560, -363, -176, -47], "900 K": [-603, -414, -222, -68]}, "seebeck_coefficient_with_scattering_by_density_of_states_microvolt_per_K": {"300 K": [-434, -240, -77, -16], "600 K": [-516, -320, -135, -28], "900 K": [-560, -366, -176, -42]}, "seebeck_coefficient_by_axis_microvolt_per_K": {"a": {"300 K": [-471, -276, -105, -28], "600 K": [-559, -362, -176, -53], "900 K": [-601, -415, -224, -75]}, "b": {"300 K": [-486, -290, -112, -4], "600 K": [-564, -366, -174, -15], "900 K": [-601, -404, -208, -30]}, "c": {"300 K": [-473, -277, -106, -24], "600 K": [-561, -364, -177, -47], "900 K": [-608, -416, -224, -66]}}, "conductivity_over_relaxation_time_1e18_per_ohm_m_s": {"300 K": [0.039, 0.39, 3.8, 31], "600 K": [0.038, 0.38, 3.7, 30], "900 K": [0.037, 0.36, 3.6, 30]}, "conductivity_over_relaxation_time_by_axis_1e18_per_ohm_m_s": {"a": {"300 K": [0.069, 0.69, 6.7, 57], "600 K": [0.066, 0.66, 6.5, 56], "900 K": [0.065, 0.64, 6.3, 56]}, "b": {"300 K": [0.017, 0.17, 1.9, 11], "600 K": [0.018, 0.18, 1.8, 11], "900 K": [0.017, 0.17, 1.7, 9.9]}, "c": {"300 K": [0.03, 0.29, 2.9, 25], "600 K": [0.029, 0.29, 2.8, 24], "900 K": [0.028, 0.28, 2.7, 24]}}, "undoped_seebeck_coefficient_microvolt_per_K": {"600 K": -89, "900 K": -123}, "undoped_seebeck_coefficient_with_scattering_by_density_of_states_microvolt_per_K": {"600 K": -524, "900 K": -402}, "undoped_seebeck_coefficient_by_axis_microvolt_per_K": {"a": {"600 K": 110, "900 K": 24}, "b": {"600 K": -1089, "900 K": -777}, "c": {"600 K": -305, "900 K": -302}}, "undoped_conductivity_over_relaxation_time_1e18_per_ohm_m_s": {"600 K": 6.7e-05, "900 K": 0.0052}, "undoped_conductivity_over_relaxation_time_by_axis_1e18_per_ohm_m_s": {"a": {"600 K": 0.00014, "900 K": 0.011}, "b": {"600 K": 1.8e-05, "900 K": 0.0015}, "c": {"600 K": 4.4e-05, "900 K": 0.0034}}, "undoped_carriers_of_each_sign_per_cm3": {"600 K": 980000000000000.0, "900 K": 8.4e+16}, "fermi_level_above_the_conduction_band_bottom_eV": {"300 K": [-0.08, -0.02, 0.08, 0.39], "600 K": [-0.21, -0.09, 0.06, 0.39], "900 K": [-0.36, -0.18, 0.02, 0.38]}, "conductivity_mass_in_electron_masses": {"300 K": [0.73, 0.73, 0.74, 0.91], "600 K": [0.75, 0.75, 0.76, 0.93], "900 K": [0.78, 0.78, 0.79, 0.95]}, "seebeck_mass_in_electron_masses": {"300 K": [0.86, 0.85, 0.84, 0.8], "600 K": [0.84, 0.84, 0.83, 0.79], "900 K": [0.83, 0.83, 0.83, 0.77]}, "highest_power_factor_over_relaxation_time_1e10_W_per_m_K2_s": {"300 K": 4.5, "600 K": 12, "900 K": 20}, "doping_at_that_power_factor_per_cm3": {"300 K": 6e+19, "600 K": 2e+20, "900 K": 3e+20}, "seebeck_coefficient_at_that_power_factor_microvolt_per_K": {"300 K": -138, "600 K": -140, "900 K": -147}, "gap_of_these_bands_eV": 1.18}, "ground_state": {"method": "r²SCAN+rVV10", "program": "dft", "energy_above_hull_meV_per_atom": 66, "magnetic_order": "none"}, "notes_on_the_results": {"notes": ["The bands have a gap of 1.18 eV, against a gap of 1.22 eV without spin–orbit coupling. r²SCAN puts empty f bands too low and filled ones too high, so these results would be unreliable if the narrow f bands of La lay near a band edge, which this calculation doesn't tell.", "Within 0.3 eV of their bottom, the conduction bands have minima at the zone-boundary point k = (0, 1, 0) (one valley). Here k is in the reciprocal axes of the conventional cell. Valleys with a barrier of under 15 meV between them count as one. Where two bands cross, the interpolation can make the crossing look like a valley.", "The sums count the calculated bands' states within 1.2 eV of the band edges, with BoltzTraP2's limit on the Fermi function's argument (fd._FD_XMAX) set to 60. For the second set, our script finds the mean squared velocity at each energy in bins of 0.005 meV, on up to eight randomly shifted k-meshes.", "BoltzTraP2 interpolated the bands from 549 k-points that symmetry leaves distinct, and misses further points near the edges by about 1 meV. The crystal's lattice planes lie up to 11.6 Å apart, so each k-point near a band edge was put on a line of 16 across the zone, at right angles to those planes. As a check, the sums were repeated with lines of half as many, and with a Fourier series that is smoother from one line to the next, each time with other random shifts. That changes the given tables of Seebeck coefficients and conductivities by 3% or less, with a coefficient's size taken as at least 86 μV/K and at most 500.", "The undoped values hang on the gap, and the coefficient above all on the assumption that electrons and holes have the same relaxation time. At 600 and 900 K they hold only for a perfect crystal, since a real one's defects can outnumber so few carriers. At 300 K so few carriers cross the gap that they aren't given."]}, "run_times": {"this_property": ["r²SCAN single point, 2 runs (12 atoms): 12 s (24 k-points) and 21 s (108 k-points) on 4 vCPUs (AMD EPYC).", "r²SCAN single point with band energies (12 atoms, 24 k-points, bands at 57 k-points): 13 s on 16 vCPUs (AMD EPYC).", "r²SCAN single point with band energies (12 atoms, 24 k-points, bands at 8 k-points): 15 s on 4 vCPUs (AMD EPYC).", "r²SCAN+SOC single point with band energies, 3 runs (12 atoms, 24 k-points): from 29 s (bands at 30 k-points) to 90 s (bands at 90 k-points) on 16 vCPUs (Intel Xeon), summing to 2.8 min.", "r²SCAN+SOC single point with band energies, 2 runs (12 atoms, 24 k-points): 3.5 min (bands at 196 k-points) and 4.0 min (bands at 195 k-points) on 16 vCPUs (Intel Xeon).", "BoltzTraP2, band interpolation and Boltzmann transport, 3 runs (12 atoms, 9 bands): from 19 s (288 irreducible k-points) to 24 s (549 irreducible k-points) on 4 vCPUs (AMD EPYC), summing to 64 s.", "BoltzTraP2, band interpolation and search for valleys (12 atoms, 9 bands, 164 irreducible k-points): 2 s on 4 vCPUs (Intel Xeon).", "Together these used 2.9 vCPU-hours."]}}